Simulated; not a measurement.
{"formula": "Ba2NiWO6", "space_group": "Fm-3m", "property": "relaxed structure and ground state", "method": {"name": "r²SCANh", "program": "dft", "in_general": "The crystal is relaxed with density functional theory in a plane-wave PAW code, using r²SCANh, a hybrid of r²SCAN with a tenth of exact exchange, with spin. DFT starts from a learned potential's guess (PET-MAD or PET-OMat) where that lies near the starting structure, and from the starting structure too where the guess goes far. A few collinear magnetic orders are tried wherever a moment survives, and the relaxation keeps the starting symmetry unless such an order lowers it. All this is at 0 K, for perfectly ordered crystals, without zero-point energy, spin–orbit coupling, a Hubbard U or long-range dispersion forces. Here r²SCAN relaxes each crystal first and searches its magnetic orders. r²SCANh then relaxes it again on a coarser k-mesh, and its energy is corrected to the usual mesh by the change that r²SCAN shows between the two. That leaves an error of about 2 meV per atom in an insulator, and up to 20 in a metal. Where both functionals give a crystal no moments and a gap of over 0.15 eV, and r²SCAN shows that the coarser mesh displaces its structure, that is corrected in the same way.", "caveats": ["Elemental Ni's magnetic order and energy are in doubt, since its d orbitals have several states. In our tests in HSE06, a ferromagnet of lower symmetry lay 0.05 eV per atom below the cubic one that was compared."]}, "notes": ["Elemental Ni's magnetic order and energy are in doubt, since its d orbitals have several states. In our tests in HSE06, a ferromagnet of lower symmetry lay 0.05 eV per atom below the cubic one that was compared."], "structure": {"cell": {"a": 8.058}, "sites": [["Ba", "8c", 0.25, 0.25, 0.25], ["Ni", "4a", 0, 0, 0], ["W", "4b", 0.5, 0.5, 0.5], ["O", "24e", 0.2614, 0, 0]], "relaxed_in": "r²SCANh", "starting_structure": "a measured one from the Crystallography Open Database", "before_relaxation": {"space_group": "Fm-3m", "cell": {"a": 8.064}, "sites": [["Ba", "8c", 0.25, 0.25, 0.25], ["Ni", "4a", 0, 0, 0], ["W", "4b", 0.5, 0.5, 0.5], ["O", "24e", 0.253, 0, 0]]}}, "values": {"volume_Å3_per_atom": 13.08, "density_g_per_cm3": 7.79, "formation_energy_eV_per_atom": -2.678, "band_gap_eV": 4.24, "least_direct_gap_eV": 4.26, "magnetic_order": "antiferromagnetic", "net_spin_moment_μB_per_formula_unit": 0.0, "largest_atomic_spin_moment_μB": 1.73}, "measured": ["Measured at an unlisted temperature: a = 8.064 Å (Nomura and Kawakubo, Journal of the Physical Society of Japan 17, 1771, 1962; COD 1541639). The relaxed volume is 0.2% smaller. In the measured cell, the relaxed fractional coordinates put every atom within 0.07 Å of its measured place. One W atom's 6 nearest O in the measured crystal lie at a mean of 1.99 Å, and in the relaxed one the same atoms lie at a mean of 1.92 Å. One Ni atom's 6 nearest O in the measured crystal lie at a mean of 2.04 Å, and in the relaxed one the same atoms lie at a mean of 2.11 Å. Either the calculation or the measurement may be at fault, since published coordinates are often much less sure than the cell."], "notes_on_the_results": {"notes": ["Relaxed Ba₂NiWO₆: space group Fm-3m, 10 atoms in the primitive cell, 13.08 Å³ per atom, 7.79 g/cm³", "Neighbours: Ba has 12 O at 2.85 Å [BaO₁₂ cuboctahedron]. Ni has 6 O at 2.11 Å [NiO₆ octahedron]. W has 6 O at 1.92 Å [WO₆ octahedron]. O has 1 W at 1.92 Å, 1 Ni at 2.11 Å (W–O–Ni 180°) and 4 Ba at 2.85 Å. The shortest Ba–Ni distance is 3.49 Å and Ba–W 3.49 Å.", "Formation energy: −2.678 eV per atom, from bcc Ba (space group Im-3m), ferromagnetic fcc Ni (space group Fm-3m), bcc W (space group Im-3m) and O₂ molecules.", "Magnetism: antiferromagnetic, with no net moment. Spins are opposed in half of the Ni–Ni pairs at 5.70 Å and in all at 8.06 Å. The spins form alternating (111) layers, 4.7 Å apart. The moments within atomic spheres, whose radii are about 0.4 of each atom's shortest bond and so grow with it, are Ni ±1.73, O ±0.03 μB. r²SCAN searched the magnetic orders from four collinear starts, and its best with opposed spins was then relaxed in r²SCANh, as were parallel spins. In r²SCANh it lies 28 meV per Ni below them. The hybrid's coarser k-mesh shifts r²SCAN's own difference between the two by 24 meV per Ni, and may shift the hybrid's by much of that. So that difference isn't given as the energy between orders. In r²SCAN itself, the best order with opposed spins lies 21 meV per Ni below parallel spins.", "r²SCAN had relaxed the crystal to 13.14 Å³ per atom.", "Band gap (r²SCANh): 4.24 eV, indirect. The least direct gap is 4.26 eV. That is in the zone of the magnetic cell, which is twice as large as the crystal's primitive cell and folds its bands. On this structure r²SCAN's gap is 3.03 eV, and its least direct gap is 3.06 eV."]}, "run_times": {"this_calculation": ["r²SCAN single point, 10 runs: from 4 s (10 atoms, 4×4×4 k-mesh, light settings) to 31 s (10 atoms, 7×7×7 k-mesh, spin-polarised) on 4 vCPUs, summing to 2.3 min.", "r²SCAN single point, 2 runs (20 atoms, spin-polarised): 11 s (196 k-points) and 21 s (256 k-points) on 16 vCPUs (AMD EPYC).", "r²SCAN relaxation (10 atoms, 4×4×4 k-mesh, spin-polarised, 5 steps): 16 s on 4 vCPUs (Intel Xeon).", "r²SCANh single point, 2 runs (spin-polarised): 12 s (10 atoms, 32 k-points) and 17 s (20 atoms, 16 k-points) on 16 vCPUs (AMD EPYC).", "PBEsol+U single point, 2 runs (spin-polarised): 7 s (10 atoms, 3×3×3 k-mesh) and 10 s (20 atoms, 16 k-points) on 4 vCPUs (Intel Xeon).", "r²SCANh single point, 2 runs (spin-polarised): 15 s (10 atoms, 32 k-points) and 62 s (20 atoms, 16 k-points) on 16 vCPUs (AMD EPYC).", "r²SCANh relaxation, 2 runs (spin-polarised, 4 steps): 24 s (10 atoms, 32 k-points) and 36 s (20 atoms, 16 k-points) on 16 vCPUs (AMD EPYC).", "r²SCAN single point with band energies, 3 runs (20 atoms, 196 k-points, spin-polarised): from 13 s (bands at 48 k-points) to 22 s (bands at 11 k-points) on 16 vCPUs (AMD EPYC), summing to 49 s.", "r²SCANh single point with band energies (20 atoms, 25 k-points, bands at 4 k-points, spin-polarised): 36 s on 16 vCPUs (AMD EPYC).", "Together these used 87 vCPU-minutes."]}}